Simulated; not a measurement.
{"formula": "Ag2GeSiTe4", "space_group": "Fmm2", "property": "infrared spectrum", "method": {"name": "r²SCAN+rVV10, from the harmonic vibrations at Γ and the Born charges, with the response to a field in r²SCAN", "program": "dft", "known_error": "In our tests of r²SCAN on 200 measured infrared and Raman lines of 41 crystals, half of the frequencies were within 1.6% and nine in ten within 7%, soft ones worst, but no intensity was compared with a measurement."}, "notes": ["By symmetry, the optical modes are 3A2, seen in Raman spectra alone; and 6A1 + 6B1 + 6B2, seen in both Raman and infrared spectra.", "Only a few kinds of bond are examined in naming a mode's motion, so it may also stretch others.", "The lines are at their harmonic, transverse frequencies. Stability away from Γ wasn't calculated. Intensities are areas, averaged over directions and for a mole of the formula as it's written. A relative one has the largest as 100, and is null where symmetry forbids the line. Brackets give the direction of the field that is absorbed. Only the main shares of the kinetic energy are given.", "The remaining notes are on the crystal's structure and ground state.", "The ground state's two gaps alone don't show whether spin–orbit coupling has inverted the bands.", "r²SCAN+rVV10 puts Cu's and Ag's filled d levels too high, so such a compound's gap is typically 0.6 to 1.1 eV too narrow, and can close."], "caution": "Some of these results are doubtful; see the notes after them.", "values": {"infrared_active_lines": 18, "strongest_line_cm-1": null}, "structure": {"cell": {"a": 8.201, "b": 9.843, "c": 11.857}, "sites": [["Ag", "8b", 0.25, 0.25, 0], ["Ge", "4a", 0, 0, 0.2319], ["Si", "4a", 0, 0, 0.7604], ["Te", "8c", 0, 0.2222, 0.6589], ["Te", "8d", 0.2497, 0, 0.8922]], "relaxed_in": "r²SCAN+rVV10", "starting_structure": "a calculated one from the Alexandria database"}, "ground_state": {"method": "r²SCAN+rVV10", "program": "dft", "energy_above_hull_meV_per_atom": 72, "magnetic_order": "none"}, "notes_on_the_results": {"notes": ["In r²SCAN+rVV10 the least direct gap is only 0.22 eV, under our limit of 0.3 eV, below which the response to a field may not be converged. So the spectrum's numbers are only as calculated, and none but the number of lines counts as a value.", "The Born charges, as means over directions and each element's atoms, are 1.03 for Ag, 3.19 for Ge, 2.59 for Si and −1.96 for Te. A line's dipole needn't follow from the mean Born charges, since their principal values run from 0.92 to 6.63 for Ge, from 1.70 to 3.41 for Si and from −5.34 to −0.77 for Te.", "The highest longitudinal wave lies at 363 cm⁻¹.", "Spin–orbit coupling may invert the bands, and these values, which leave it out, could then be far off."]}, "run_times": {"this_property": ["r²SCAN+rVV10 finite-difference Γ-point phonons with their ground state (8 atoms, 192 k-points): 2.9 min on 16 vCPUs (Intel Xeon).", "r²SCAN DFPT permittivity and Born charges with their ground state (8 atoms, 192 k-points, 864-point k-mesh for the density and further k-points of its own for the field's response): 12 min on 16 vCPUs (Intel Xeon).", "Together these used 4.1 vCPU-hours."]}}